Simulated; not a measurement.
{"formula": "CrCo2Ir", "space_group": "P4/mmm", "property": "relaxed structure and formation energy", "method": {"name": "r²SCAN", "program": "dft", "known_error": "On magnetic metals in our tests, it missed measured formation enthalpies by 0.08 eV per atom and volumes by 2% on average. Its competing phases and elements may have used any of our builds. Put on one zero, their energies agreed within 0.13 meV per atom in nine of ten, but about one magnetic run in fifty ended in another state."}, "notes": ["A learned potential took the relaxation's first steps, and DFT finished it. No distortion of lower symmetry was looked for, except any that an order of spins or orbitals brings, so the crystal may be unstable against one.", "The values with spin–orbit coupling rest on a further run, with no atom moved and the spins started along c. All the others leave it out.", "The hull is built from a list of measured and predicted phases of these elements, in the same method. Most of those were relaxed by a learned potential and then loosely by DFT, which in a few left the potential's cell as it was.", "In our tests the cohesive energies of 22 transition metals missed by 0.4 eV per atom on average, and a compound carries its elements' errors in proportion.", "The states at the Fermi level are averaged over about 0.1 eV.", "The formation energy is relative to antiferromagnetic bcc Cr, ferromagnetic fcc Co (lower in r²SCAN than its usual form) and fcc Ir.", "Our list of phases has no other structure of this formula, so none was compared.", "r²SCAN puts the magnetic metals Cr, Fe and Co too low in energy beside many of their compounds, so one that has been made can seem unstable, most of all where that element is among its competing phases. In our tests, the formation energies of CoSb, Co₂P, Zr₂Co, HfCo₂, FeGe, FeSi and Cr₃Si lay about 0.1 to 0.2 eV per atom above measured ones, but those of Pt's alloys with Cr or Fe (CrPt₃, FePt, FePt₃ and Fe₃Pt) lay about as far below.", "r²SCAN can give a metal moments that are too large, or that the real one lacks, and can choose the wrong order."], "values": {"formation_energy_eV_per_atom": -0.032, "energy_above_hull_meV_per_atom": 93, "cohesive_energy_eV_per_atom": 5.05, "band_gap_eV": 0.0, "states_at_fermi_level_per_eV_per_atom": 0.67, "unenhanced_sommerfeld_coefficient_mJ_per_K2_per_mol_of_atoms": 1.59, "density_g_per_cm3": 12.25, "volume_Å3_per_atom": 12.27, "magnetic_order": "ferrimagnetic", "kind_of_order_is_decided_in_this_method": true, "net_moment_μB_per_formula_unit": 0.76, "formation_energy_with_spin_orbit_eV_per_atom": -0.032, "band_gap_with_spin_orbit_eV": 0.0, "states_at_fermi_level_with_spin_orbit_per_eV_per_atom": 0.69, "dimensions_of_bonding": 3, "is_polar": false, "nearest_neighbours_Å": {"Co–Co": 2.57, "Cr–Ir": 2.57}, "neighbours": {"Cr": "4 Ir at 2.57 Å and 8 Co at 2.60 Å [cuboctahedron]", "Co": "4 Co at 2.57 Å, 4 Cr at 2.60 Å and 4 Ir at 2.60 Å [cuboctahedron]", "Ir": "4 Cr at 2.57 Å and 8 Co at 2.60 Å [cuboctahedron]"}, "shortest_distances_of_other_pairs_Å": {"Cr–Cr": 3.64, "Ir–Ir": 3.64}, "lowest_mixture_of_other_formulas": [{"formula": "CrIr", "space_group": "Pmma", "share_of_atoms": 0.5, "formation_energy_eV_per_atom": -0.249, "structure_is_by_analogy": true}, {"formula": "Co", "share_of_atoms": 0.5}], "energy_above_that_mixture_meV_per_atom": 93}, "structure": {"cell": {"a": 3.636, "c": 3.712}, "sites": [["Cr", "1a", 0, 0, 0], ["Co", "2e", 0, 0.5, 0.5], ["Ir", "1c", 0.5, 0.5, 0]], "relaxed_in": "r²SCAN", "before_relaxation": {"source": "a calculated one from the Alexandria database", "space_group": "P4/mmm", "cell": {"a": 3.632, "c": 3.66}, "sites": [["Cr", "1a", 0, 0, 0], ["Co", "2e", 0, 0.5, 0.5], ["Ir", "1c", 0.5, 0.5, 0]]}}, "run_times": {"relaxation_and_ground_state": ["The learned potential PET-OMat, first guess at the structure, which DFT may not use (4 atoms): 8 s on 4 vCPUs (AMD EPYC).", "r²SCAN single point, 19 runs: from 8 s (4 atoms, 896 k-points, light settings) to 2.0 min (8 atoms, 432 k-points, spin-polarised, light settings) on 4 vCPUs (Intel Xeon), summing to 9.7 min.", "r²SCAN single point, 3 runs (8 atoms, spin-polarised, light settings): from 14 s (8×8×8 k-mesh) to 22 s (432 k-points) on 16 vCPUs (Intel Xeon), summing to 52 s.", "r²SCAN relaxation, 3 runs (4 atoms, spin-polarised): from 22 s (768 k-points, 6 steps) to 33 s (810 k-points, 5 steps) on 4 vCPUs (Intel Xeon), summing to 83 s.", "r²SCAN relaxation, 3 runs (spin-polarised, 7 steps): from 30 s (8 atoms, 384 k-points) to 58 s (4 atoms, 4,356 k-points) on 16 vCPUs (Intel Xeon), summing to 2.1 min.", "r²SCAN single point, 3 runs (4 atoms, spin-polarised, light settings): from 43 s (896 k-points) to 59 s (972 k-points) on 4 vCPUs (Intel Xeon), summing to 2.5 min.", "r²SCAN relaxation (4 atoms, 4,212 k-points, spin-polarised, 8 steps): 4.8 min on 16 vCPUs (Intel Xeon).", "r²SCAN single point with band energies (4 atoms, 4,056 k-points, bands at 370 k-points, spin-polarised): 25 s on 16 vCPUs (Intel Xeon).", "r²SCAN single point with density of states (4 atoms, 2,662 k-points, spin-polarised): 35 s on 4 vCPUs (Intel Xeon).", "r²SCAN+SOC single point with density of states (4 atoms, 2,662 k-points): 40 s on 16 vCPUs (Intel Xeon).", "Together these used 3.3 vCPU-hours."]}}